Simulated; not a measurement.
{"material": "amorphous Nb₅₉Ta₄₁ oxide", "family": "optical oxide films and glasses", "design": {"base": "Ta", "second": "Nb", "second_percent": 59, "third": null, "third_percent": 0, "fourth": null, "fourth_percent": 0}, "nominal_atomic_percent": {"Nb": 16.86, "O": 71.43, "Ta": 11.71}, "method": "One cell of this glass, which learned potentials quenched from the melt and DFT then relaxed. One cell's values scatter about the glass's. Springs kept the hot anions from pairing. So fast a quench leaves more disorder than a real glass has, and the composition may really crystallise or unmix. VASP then calculated the cells in r²SCAN+rVV10 at one k-point, without spin. A cell counts as relaxed if no force is over 0.15 eV/Å. A learned potential proposes how the ions follow a strain or a field, and directions in which it slides are pinned. That can leave one cell's modulus a fifth too high. The moduli are Voigt's averages, an upper bound. Neighbours are counted within 1.32 times the cation's usual distance to its three nearest anions, and their means are over the cations. The mean bond length averages each kind of bond's median. The formation energy is from the elements' crystals and molecules, whose runs had their own cutoff and k-meshes, with no correction. The electrons' responses are plain r²SCAN's. The spectrum is of independent electrons on a finer mesh, with the empty bands raised by HSE06's shift. Tauc's line is fitted where α is 30,000 to 200,000 per cm, and no gap is given where it ends well below the cells' lowest transitions. The index is at 633 nm, from ε∞ in a finite field, with that spectrum's dispersion.", "check_against_measurements": {"summary": "Against measurements on dense films and bulk glasses of oxides and oxynitrides, this method's mean error, and its root-mean-square error in a change, were: density 1% low and 5% (45 cases); Young's modulus 18% low and 21% (29 cases); index 1% high and 3% (34 cases); dielectric constant κ 3% low and 37% (76 cases); Tauc gap 13% low and 23% (31 cases, and 1 with no value). Over amorphous materials of all sorts, they were 1% high and 2% for 50 bond lengths, and 1% high and 13% for 53 coordination numbers. No formation energy or thermal conductivity was compared.", "properties": {"density": {"bar": "met", "least_change_taken_as_resolved": "12%"}, "Young's modulus": {"bar": "missed, with an error in a change of 21% (23% among films), against a bar of 11% and 64% for predicting no change", "least_change_taken_as_resolved": "26%"}, "refractive index": {"bar": "missed, with an error in a change of 4.1% among films, against a bar of 3.5% and 19% for predicting no change", "least_change_taken_as_resolved": "7%"}, "dielectric constant κ": {"bar": "missed, with an error in a change of 37% (45% among films), against a bar of 15% and 90% for predicting no change", "least_change_taken_as_resolved": "57%"}, "Tauc gap": {"bar": "missed, with an error in a change of 23%, against a bar of 9% and 39% for predicting no change", "least_change_taken_as_resolved": "26%"}, "mean bond length": {"bar": "missed, with an error in a change of 2.7% among films, against a bar of 2% and 22% for predicting no change", "least_change_taken_as_resolved": "4%"}, "mean coordination number": {"bar": "missed, with an error in a change of 13% (15% among films), against a bar of 10% and 69% for predicting no change", "least_change_taken_as_resolved": "17%"}}}, "atoms_in_the_cell": {"Nb": 17, "O": 70, "Ta": 11}, "density_g_per_cm3": 5.073, "youngs_modulus_gpa": 59.292, "mean_coordination": 5.286, "mean_bond_length_angstrom": 1.938, "formation_energy_ev_per_atom": -2.898, "bulk_modulus_gpa": 49.377, "shear_modulus_gpa": 22.807, "failures": [], "structure_from_the_learned_potential": {"cubic_cell_side_angstrom": 11.514, "positions_angstrom": {"Nb": [[3.066, 9.872, 6.364], [5.939, 8.515, 8.452], [10.656, 3.9, 8.91], [2.598, 7.91, 1.881], [9.709, 7.311, 9.413], [8.301, 3.286, 2.71], [1.959, 11.259, 9.307], [1.543, 11.129, 3.24], [10.153, 3.07, 5.429], [0.938, 5.365, 3.996], [11.512, 3.485, 0.95], [5.142, 3.907, 4.618], [9.552, 0.065, 4.684], [8.338, 9.182, 2.409], [11.409, 9.633, 0.227], [5.5, 8.638, 0.509], [4.788, 2.067, 8.841]], "O": [[4.876, 0.736, 1.396], [5.981, 9.178, 10.267], [4.998, 4.983, 6.376], [6.936, 9.45, 7.092], [6.568, 3.668, 3.317], [9.585, 2.215, 9.337], [7.454, 7.718, 1.324], [8.571, 4.975, 1.718], [4.801, 8.026, 2.469], [5.806, 6.64, 8.544], [2.181, 5.229, 5.381], [1.332, 2.307, 0.511], [1.898, 6.874, 3.323], [8.39, 6.073, 10.488], [10.246, 11.145, 10.795], [7.852, 0.246, 5.779], [3.435, 0.609, 8.573], [10.855, 4.187, 10.896], [0.221, 3.558, 4.659], [5.596, 6.759, 0.058], [2.499, 0.981, 2.5], [3.222, 6.228, 1.119], [6.025, 0.903, 7.931], [9.084, 4.476, 4.365], [1.892, 10.085, 7.773], [8.955, 2.056, 4.106], [4.312, 9.107, 7.936], [6.216, 4.477, 0.531], [2.619, 8.162, 5.732], [10.476, 8.021, 10.877], [11.199, 11.489, 3.767], [0.672, 4.747, 2.171], [8.74, 7.373, 6.124], [4.631, 10.887, 5.979], [10.405, 8.468, 8.038], [3.856, 5.027, 10.092], [4.556, 5.823, 4.127], [5.119, 7.745, 5.72], [11.009, 6.238, 4.7], [4.426, 2.036, 10.661], [10.378, 1.27, 5.995], [5.886, 0.523, 3.959], [0.625, 10.733, 1.496], [9.672, 9.898, 5.524], [9.682, 9.568, 1.263], [2.615, 0.241, 11.065], [10.572, 5.815, 8.737], [3.729, 3.13, 4.067], [3.274, 6.219, 7.707], [9.138, 10.869, 8.087], [7.54, 1.821, 1.726], [0.731, 3.461, 8.513], [6.004, 3.667, 8.912], [1.035, 9.829, 10.266], [2.518, 9.554, 2.888], [10.087, 2.743, 1.814], [8.083, 8.158, 8.799], [0.439, 0.715, 8.794], [7.22, 6.244, 3.983], [7.007, 8.925, 3.923], [8.362, 11.063, 3.105], [5.852, 2.478, 5.775], [3.724, 8.897, 0.382], [9.372, 7.803, 3.272], [6.621, 10.083, 1.444], [9.817, 3.833, 7.064], [3.699, 3.29, 7.996], [2.054, 10.909, 5.101], [1.021, 8.185, 1.008], [3.612, 3.468, 1.126]], "Ta": [[10.135, 0.462, 9.193], [8.86, 9.168, 7.142], [7.459, 5.933, 0.518], [4.767, 4.981, 8.331], [3.256, 1.589, 0.708], [4.351, 4.986, 0.328], [9.045, 6.482, 4.562], [6.477, 0.361, 2.273], [3.539, 6.458, 5.914], [5.799, 7.504, 4.013], [6.084, 0.632, 6.024]]}}, "structure_relaxed_by_dft": {"cubic_cell_side_angstrom": 11.536, "positions_angstrom": {"Nb": [[3.058, 9.904, 6.379], [5.964, 8.523, 8.455], [10.63, 3.9, 8.927], [2.629, 7.914, 1.923], [9.735, 7.324, 9.44], [8.346, 3.306, 2.727], [1.962, 11.284, 9.302], [1.539, 11.158, 3.247], [10.157, 3.08, 5.482], [0.967, 5.335, 4.01], [0.031, 3.478, 0.949], [5.136, 3.925, 4.605], [9.558, 0.083, 4.708], [8.347, 9.209, 2.428], [11.438, 9.637, 0.236], [5.518, 8.661, 0.512], [4.787, 2.072, 8.821]], "O": [[4.906, 0.744, 1.373], [6.01, 9.16, 10.286], [5.01, 5.009, 6.37], [6.972, 9.475, 7.104], [6.599, 3.675, 3.363], [9.588, 2.223, 9.389], [7.452, 7.738, 1.356], [8.586, 5.013, 1.77], [4.807, 8.059, 2.495], [5.808, 6.653, 8.537], [2.209, 5.24, 5.4], [1.341, 2.273, 0.505], [1.93, 6.865, 3.341], [8.422, 6.076, 10.526], [10.242, 11.157, 10.851], [7.848, 0.288, 5.773], [3.357, 0.673, 8.497], [10.937, 4.188, 10.915], [0.213, 3.575, 4.716], [5.612, 6.769, 0.087], [2.526, 0.964, 2.492], [3.247, 6.245, 1.116], [6.002, 0.864, 7.94], [9.11, 4.479, 4.376], [1.896, 10.058, 7.818], [8.993, 2.073, 4.128], [4.34, 9.128, 7.944], [6.244, 4.486, 0.534], [2.665, 8.204, 5.701], [10.496, 8.039, 10.915], [11.214, 11.535, 3.807], [0.744, 4.701, 2.193], [8.797, 7.377, 6.145], [4.643, 10.877, 5.961], [10.442, 8.476, 8.069], [3.888, 5.046, 10.104], [4.574, 5.858, 4.123], [5.171, 7.75, 5.757], [11.044, 6.247, 4.642], [4.427, 2.01, 10.625], [10.365, 1.276, 6.049], [5.901, 0.549, 3.955], [0.625, 10.739, 1.531], [9.647, 9.919, 5.515], [9.707, 9.573, 1.302], [2.654, 0.222, 11.053], [10.586, 5.822, 8.766], [3.709, 3.214, 3.987], [3.287, 6.252, 7.709], [9.18, 10.872, 8.099], [7.562, 1.848, 1.734], [0.648, 3.412, 8.442], [6.009, 3.656, 8.88], [1.006, 9.871, 10.295], [2.511, 9.582, 2.897], [10.11, 2.779, 1.823], [8.106, 8.14, 8.797], [0.413, 0.694, 8.827], [7.245, 6.26, 4.005], [7.029, 8.958, 3.954], [8.363, 11.098, 3.115], [5.713, 2.466, 5.806], [3.746, 8.931, 0.403], [9.373, 7.835, 3.302], [6.639, 10.111, 1.444], [9.736, 3.862, 7.088], [3.675, 3.335, 8.013], [2.052, 10.926, 5.125], [1.057, 8.22, 1.028], [3.64, 3.447, 1.083]], "Ta": [[10.133, 0.455, 9.246], [8.897, 9.174, 7.157], [7.479, 5.955, 0.535], [4.761, 4.979, 8.321], [3.27, 1.571, 0.703], [4.376, 5.0, 0.319], [9.081, 6.485, 4.571], [6.511, 0.375, 2.272], [3.565, 6.488, 5.912], [5.83, 7.528, 4.034], [6.062, 0.628, 6.02]]}}, "run_times": ["melt and quench on the learned potential PET-MAD-S 1.6 (with VASP's single points, to correct its pressure), 6 runs (98 atoms): 3,402 to 9,031 s each on 4 vCPUs (AMD EPYC, Intel Xeon).", "r²SCAN+rVV10 relaxation in VASP, 6 runs (98 atoms): 606 to 1,140 s each on 16 vCPUs (AMD EPYC, Intel Xeon).", "r²SCAN response to a field in VASP, 4 runs (98 atoms): 2,530 to 7,591 s each on 16 vCPUs (AMD EPYC).", "r²SCAN+rVV10 force constants in VASP, 4 runs (98 atoms): 574 to 782 s each on 16 vCPUs (AMD EPYC, Intel Xeon).", "r²SCAN+rVV10 elastic constants in VASP, 6 runs (98 atoms): 989 to 1,496 s each on 16 vCPUs (AMD EPYC).", "HSE06 levels in VASP, 4 runs (98 atoms): 254 to 337 s each on 16 vCPUs (AMD EPYC).", "r²SCAN optical spectrum in VASP, 4 runs (98 atoms): 640 to 1,044 s each on 16 vCPUs (AMD EPYC).", "r²SCAN response to a field in VASP (again, by damped steps, as the Born charges had missed their sum rule) (98 atoms): 3,090 s on 16 vCPUs (Intel Xeon)."]}